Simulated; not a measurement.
{"formula": "Bi2S3", "space_group": "R-3m", "property": "electronic permittivity and Born charges", "method": {"name": "HSE06 perturbation theory, with the ions held, on the structure from r²SCAN+rVV10", "program": "dft", "known_error": "In our tests of HSE06 on 19 crystals without moments, the electronic permittivity was typically 2% from the measured one, and at worst 35% too low."}, "notes": ["Those differ slightly, which adds to the error of any difference between the runs, and can by itself fail a check.", "The indices and the reflectance, at normal incidence, hold well below the gap and above the vibrations, and the polarisability is by Clausius and Mossotti's relation. A single permittivity is a mean over directions, and the single index and the reflectance follow from the mean electronic permittivity. The principal indices are listed lowest first, and the birefringence is their spread.", "Tensors have x along a and y in the plane of a and b, and a Born tensor is that of the atom at its site's listed position, with a row for each direction of the field. An element's sites are numbered in the structure's order.", "The structure's stability wasn't tested in HSE06.", "The remaining notes are on the crystal's structure and ground state.", "The ground state's two gaps alone don't show whether spin–orbit coupling has inverted the bands.", "Without spin–orbit coupling, the gap in r²SCAN+rVV10 of a compound of Pb, Bi or Po can be far wider than the real one, as it is in PbTe and Bi₂Te₃.", "With spin–orbit coupling a gap in r²SCAN+rVV10 is usually too narrow, unless the bands are inverted, so it needn't be nearer the real one than the gap without."], "caution": "Some of these results are doubtful; see the notes after them.", "structure": {"cell": {"a": 4.017, "c": 28.092}, "sites": [["Bi", "6c", 0, 0, 0.3997], ["S", "3a", 0, 0, 0], ["S", "6c", 0, 0, 0.216]], "relaxed_in": "r²SCAN+rVV10", "starting_structure": "a guess, made by putting other elements into another crystal's structure, and relaxing or resizing it with learned potentials"}, "values": {"electronic_permittivity": 11.2, "refractive_index": 3.35, "principal_refractive_indices": [2.754, 3.61, 3.61], "birefringence": 0.855, "reflectance_below_the_gap": 0.292, "electronic_polarisability_Å3_per_formula_unit": 24.1, "electronic_permittivity_tensor": [[13.0, 0, 0], [0, 13.0, 0], [0, 0, 7.59]], "born_charges_e": [{"site": "Bi", "mean": 4.95, "tensor": [[6.24, 0, 0], [0, 6.24, 0], [0, 0, 2.37]]}, {"site": "S1", "mean": -3.89, "tensor": [[-4.47, 0, 0], [0, -4.47, 0], [0, 0, -2.72]]}, {"site": "S2", "mean": -3.0, "tensor": [[-4.0, 0, 0], [0, -4.0, 0], [0, 0, -1.01]]}]}, "measured": ["Measured on Bi2S3 (orthorhombic, Pnma): electronic permittivity 10.9."], "ground_state": {"method": "r²SCAN+rVV10", "program": "dft", "energy_above_hull_meV_per_atom": 33, "magnetic_order": "none"}, "notes_on_the_results": {"notes": ["The field's first k-mesh was too coarse, so HSE06's response is from a finer one.", "Where the gap without exact exchange is narrow or closed, as it is here, HSE06's electronic permittivity can be far off. In our test on PbS, as HSE06 relaxed it, it was 24% too low.", "Spin–orbit coupling more than halves the gap in r²SCAN+rVV10, so these values, which leave it out, may be far off.", "The remaining notes are on the crystal's structure and ground state.", "The crystal lies 33 meV per atom above another structure of this formula, a measured one (COD 9003474) in space group Pnma."]}, "run_times": {"this_property": ["HSE06 single point (5 atoms, 100 k-points): 10 s on 16 vCPUs (Intel Xeon).", "HSE06 DFPT permittivity and Born charges with their ground state (5 atoms, 100 k-points): 5.8 min on 16 vCPUs (Intel Xeon).", "r²SCAN DFPT permittivity and Born charges with their ground state (5 atoms, 100 k-points): 1.7 min on 4 vCPUs (Intel Xeon).", "r²SCAN DFPT permittivity and Born charges with their ground state (5 atoms, 242 k-points, 675-point k-mesh for the density and further k-points of its own for the field's response): 23 s on 16 vCPUs (AMD EPYC).", "HSE06 DFPT permittivity and Born charges with their ground state (5 atoms, 392 k-points, further k-points of its own for the field's response): 98 s on 32 vCPUs (Intel Xeon).", "Together these used 2.7 vCPU-hours."]}}